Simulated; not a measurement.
{"formula": "BaDyFe4O7", "space_group": "P2_1", "property": "orbital make-up of the electronic states", "method": {"name": "r²SCAN+U (U = 2.5 eV on Fe), with Löwdin's projections of the states", "program": "our DFT code", "known_error": "In our tests on eleven compounds of Cr to Ni, VASP's U, which acts on other orbitals than our DFT code's, gave the d states 1 to 9 points more of the valence edge, in one made the lowest empty state another band's, and moved the d states' centre up by up to 0.4 eV and the anion's p down by up to 0.6 in the five where those were compared, while another choice of orbitals often changes a share by 10 to 60% of itself."}, "notes": ["Our DFT code projects the states on free atoms' orbitals, made orthogonal by Löwdin's method, and our own script averages over energy, so counts and shares are approximate.", "A shell's centre is the mean energy of the middle 80% of its filled states, over all its element's atoms, and its marks are the means around their 10% and 90% points. Its count includes its share of the bonds, so a formally empty shell has one too.", "What a shell has below the lowest energy that is counted, as in the 2s bands of N, O and F, is left out, so its count can be short.", "Energies are from the valence-band top, and states are counted down to −12 eV, or −17 for Ba 5p. A shell may have gaps between its marks, so its centre is a mean and needn't be a level. Weight in a distant band can pull a mark far out, and the centre too.", "The U lowers the filled states of the shell that it acts on and raises the empty ones, so these figures depend on its size.", "The shares of the highest filled and the lowest empty state are means over any states that are degenerate with them. Those within 0.3 eV can differ, since a flatter band nearby can outweigh that state.", "The rest of the states lies in shells that aren't named, such as most elements' outer s, or in no orbital, as between the atoms. Most metals' empty p shells aren't projected on, so their neighbours' counts and shares take in part of that weight.", "The empty d shell of Ba is projected on for the shares, and not for the counts.", "The d shells of Ba and Dy are wide enough to take in part of the neighbours' states, so their weight in the filled states can be too high.", "These states are calculated without spin–orbit coupling, which would split Ba 5p.", "The remaining notes are on the crystal's structure and ground state.", "Dy is calculated as trivalent, with its 4f electrons held in the core, so their moment and levels are left out. Its PAW file is pslibrary's, regenerated with an added f projector that was set by agreement with VASP.", "In our tests on oxides, the gap in r²SCAN with a U missed measured ones by 0.5 eV on average, and was about as often too wide as too narrow.", "r²SCAN+U can choose the wrong magnetic order, or give one to a crystal that really has none.", "With a U, an order of the d orbitals can distort a crystal far more than it really does."], "caution": "The crystal's structure or ground state is in some doubt; see the notes after the results.", "structure": {"cell": {"a": 6.264, "b": 9.175, "c": 6.289, "beta": 91}, "sites": [["Ba", "2a", 0.2308, 0, 0.2655], ["Dy", "2a", 0.2462, 0.2522, 0.7522], ["Fe", "2a", 0.0087, 0.8739, 0.7678], ["Fe", "2a", 0.2433, 0.6263, 0.4942], ["Fe", "2a", 0.2836, 0.6301, 0.9731], ["Fe", "2a", 0.4971, 0.8701, 0.7299], ["O", "2a", 0.0291, 0.2421, 0.4581], ["O", "2a", 0.0481, 0.7786, 0.0343], ["O", "2a", 0.2192, 0.4959, 0.74], ["O", "2a", 0.2379, 0.495, 0.2322], ["O", "2a", 0.2441, 0.0001, 0.7195], ["O", "2a", 0.438, 0.2194, 0.0567], ["O", "2a", 0.457, 0.7763, 0.4368]], "relaxed_in": "r²SCAN+U (U = 2.5 eV on Fe)", "starting_structure": "a calculated one from the Materials Project"}, "values": {"filled_shells": {"Ba 5p": {"electrons_per_atom": 5.9, "centre_eV": -12.58, "lower_mark_eV": -12.7, "upper_mark_eV": -12.0}, "Dy 5d": {"electrons_per_atom": 1.2, "centre_eV": -4.32, "lower_mark_eV": -6.0, "upper_mark_eV": -2.1}, "Fe 3d": {"electrons_per_atom": 6.1, "centre_eV": -4.25, "lower_mark_eV": -7.3, "upper_mark_eV": -0.8}, "O 2p": {"electrons_per_atom": 5.2, "centre_eV": -3.9, "lower_mark_eV": -6.0, "upper_mark_eV": -1.9}}, "shares_within_0.3_eV_of_the_valence_band_top_percent": {"Fe 3d": 83, "O 2p": 14, "Dy 5d": 1, "the rest": 2}, "shares_within_0.3_eV_of_the_conduction_band_bottom_percent": {"Fe 3d": 82, "O 2p": 11, "Dy 5d": 1, "Ba 5d": 1, "the rest": 4}, "shares_of_the_highest_filled_state_percent": {"Fe 3d": 83, "O 2p": 14, "Ba 5d": 1, "the rest": 2}, "shares_of_the_lowest_empty_state_percent": {"Fe 3d": 81, "O 2p": 11, "Dy 5d": 1, "the rest": 6}, "other_spins_edge_below_the_valence_band_top_eV": 0.08, "other_spins_edge_above_the_conduction_band_bottom_eV": 0.17, "top_and_bottom_have_opposite_spins": true}, "ground_state": {"method": "r²SCAN+U", "program": "our DFT code", "energy_above_hull_meV_per_atom": 45, "magnetic_order_without_4f_moments": "ferrimagnetic"}, "notes_on_the_results": {"notes": ["The highest energy at which Ba 5p holds most of the states is −12.39 eV, and the next band begins 4.60 eV above that.", "The remaining notes are on the crystal's structure and ground state.", "The crystal's relaxation began in space group F-43m with 13 atoms in the primitive cell, and didn't keep that symmetry.", "The lowest calculated mixture of competing phases rests on the fitted energy of Fe, with which that metal's compounds are usually off by 0.1 eV for each of its atoms, and seldom by over 0.3. Alloys and other metal-rich compounds of Fe are left out in r²SCAN+U, and one of them might lower the mixture.", "The electrons with a U may settle in several states, and this is the lowest that a search found in this cell."]}, "run_times": {"this_property": ["Our DFT code, r²SCAN+U single point with density of states, 2 runs (26 atoms, 48 k-points, 486-point k-mesh for the density of states, spin-polarised): 5.4 to 5.7 min each on 16 vCPUs (AMD EPYC).", "Of these, the runs added for the analysis of the shells (methods run: r²SCAN+U) used 90 vCPU-minutes.", "Of these, the runs added for the analysis of the band edges (methods run: r²SCAN+U) used 86 vCPU-minutes.", "A calculation may also rest on runs that weren't added for it."]}}